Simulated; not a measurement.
{"formula": "CdAl2S4", "space_group": "Fd-3m", "property": "spin–orbit splittings at the band edges", "method": {"name": "r²SCAN with spin–orbit coupling", "program": "dft", "known_error": "In our tests on 11 semiconductors with no atom heavier than tellurium, r²SCAN's split-off energies were typically 5% under the measured ones (in Carrier and Wei, arXiv:cond-mat/0403409), while its gaps are usually too narrow, and its spin splittings have had only one test against measurement (Sakano et al., arXiv:1205.3005)."}, "notes": ["The bands, and so the gap, were made self-consistent with spin–orbit coupling, with no atom moved.", "The crystal has an inversion, which with time reversal keeps every level twofold, so no band's spins are split.", "The remaining notes are on the crystal's structure and ground state.", "A real form can lie above another if it is made at high pressure or temperature. DFT can also misrank two forms, as r²SCAN puts rutile above anatase, and hcp Co above bcc.", "The gap in r²SCAN is typically 20 to 30% too narrow, by our tests."], "caution": "The crystal's structure or ground state is in some doubt; see the notes after the results.", "values": {"r²SCAN_gap_without_the_coupling_eV": 3.02, "r²SCAN_gap_with_the_coupling_eV": 2.97, "valence_top_at": "Γ", "conduction_bottom_at": "Γ", "valence_spin_splitting_meV": 0, "valence_spin_splitting_coefficient_α_eV_Å": 0, "conduction_spin_splitting_meV": 0, "conduction_spin_splitting_coefficient_α_eV_Å": 0}, "measured": ["Measured on Al2CdS4 (I-4): band gap 3.94 eV (single crystal, 85 K, transmittance and reflectance).", "Measured on CdAl2S4 (tetragonal, I-4): band gap 4.2 eV (approximate)."], "structure": {"origin_choice": 2, "cell": {"a": 10.3}, "sites": [["Cd", "8a", 0.125, 0.125, 0.125], ["Al", "16d", 0.5, 0.5, 0.5], ["S", "32e", 0.2643, 0.2643, 0.2643]], "relaxed_in": "r²SCAN", "starting_structure": "a calculated one from the Materials Project"}, "ground_state": {"method": "r²SCAN", "program": "dft", "energy_above_hull_meV_per_atom": 23, "magnetic_order": "none"}, "notes_on_the_results": {"notes": ["Without the coupling, the conduction edge at Γ is a threefold level. With it, the second pair of levels there lies 32 meV higher than the first, and the third 32 meV higher. The closest fit to one threefold level has a split-off energy of 32 meV. That doesn't count as a value, since without the coupling another level lies only 120 meV beyond it, and may be among those pairs.", "Without the coupling, the valence edge isn't a threefold level that lies clear of the other bands, so it gets no split-off energy.", "The remaining notes are on the crystal's structure and ground state.", "The crystal lies 23 meV per atom above another structure of this formula, a measured one (COD 1537364) in space group I-4."]}, "run_times": {"this_property": ["r²SCAN+SOC single point with band energies (14 atoms, 4×4×4 k-mesh, with a search for the band edges over many further k-points): 7 s on 16 vCPUs (AMD EPYC)."]}}